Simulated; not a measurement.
{"formula": "CsCrF6", "space_group": "R-3m", "property": "relaxed structure and formation energy", "method": {"name": "r²SCAN+U (U = 1 eV on Cr)", "program": "dft", "known_error": "On oxides and halides with a U in our tests, it missed measured formation enthalpies by 0.03 eV per atom and volumes by 1% on average. Its competing phases and elements may have used any of our builds. Put on one zero, their energies agreed within 0.13 meV per atom in nine of ten, but about one magnetic run in fifty ended in another state."}, "notes": ["A learned potential took the relaxation's first steps, and DFT finished it. No distortion of lower symmetry was looked for, except any that an order of spins or orbitals brings, so the crystal may be unstable against one.", "The hull is built from a list of measured and predicted phases of these elements, in the same method. Most of those were relaxed by a learned potential and then loosely by DFT, which in a few left the potential's cell as it was.", "The energies of the metals with a U, and of O₂, F₂ and Cl₂, each have a shift that is fitted to measured formation enthalpies.", "In our tests on fluorides of Cr and Co, the method favoured the metal's higher valence by about 0.2 eV per metal atom, which bears on the energy above the hull.", "The formation energy is relative to bcc Cs, Cr's fitted energy and F₂'s fitted energy.", "In our tests on five chlorides and bromides, the gap in r²SCAN with a U was up to 1.5 eV too narrow. We have tested no fluoride, whose gap may be several eV too narrow.", "r²SCAN+U can choose the wrong magnetic order, or give one to a crystal that really has none."], "caution": "Some of these results are doubtful; see the notes after them.", "values": {"formation_energy_eV_per_atom": -2.626, "energy_above_hull_meV_per_atom": 0, "band_gap_eV": 0.88, "gap_is_direct": false, "least_direct_gap_eV": 0.91, "density_g_per_cm3": 3.54, "volume_Å3_per_atom": 17.53, "magnetic_order": "ferromagnetic", "kind_of_order_is_decided_in_this_method": false, "net_moment_μB_per_formula_unit": 1.0, "dimensions_of_bonding": 3, "is_polar": false, "nearest_neighbours_Å": {"Cr–F": 1.77, "Cs–F": 3.11}, "neighbours": {"Cs": "12 F (6 at 3.11 and 6 at 3.25 Å)", "Cr": "6 F at 1.77 Å [CrF₆ octahedron]", "F": "1 Cr at 1.77 Å and 2 Cs at 3.11 and 3.25 Å"}, "shortest_distances_of_other_pairs_Å": {"Cs–Cr": 3.93}, "lowest_mixture_of_other_formulas": [{"formula": "Cs2CrF6", "space_group": "Fm-3m", "share_of_atoms": 0.562, "formation_energy_eV_per_atom": -2.993, "structure_is_from": "the Materials Project"}, {"formula": "CrF6", "space_group": "R-3", "share_of_atoms": 0.438, "formation_energy_eV_per_atom": -2.015, "structure_is_from": "the Materials Project"}], "energy_above_that_mixture_meV_per_atom": -61}, "structure": {"cell": {"a": 7.866, "c": 7.85}, "sites": [["Cs", "3a", 0, 0, 0], ["Cr", "3b", 0, 0, 0.5], ["F", "18h", 0.1063, 0.8937, 0.6296]], "relaxed_in": "r²SCAN+U (U = 1 eV on Cr)", "before_relaxation": {"source": "a calculated one, made by putting other elements into a structure from the Materials Project or the Crystallography Open Database and relaxing it with the learned potential PET-OMat", "space_group": "R-3m", "cell": {"a": 8.067, "c": 8.028}, "sites": [["Cs", "3a", 0, 0, 0], ["Cr", "3b", 0, 0, 0.5], ["F", "18h", 0.1048, 0.8952, 0.6309]]}}, "notes_on_the_results": {"notes": ["The lowest orders that were compared lie within 1 meV per magnetic atom of each other, so in this method the crystal would order only below about 10 K, if at all, unless other pairs of spins couple more strongly.", "Another structure of this formula, one from our own calculations in space group R-3, lies 4 meV per atom below the crystal, which counts as a tie, and its volume is about 5% smaller.", "The relaxed crystal is itself among the listed phases, one built by analogy with a form of RbCrF₆.", "The magnetic order is undecided, since the lowest states are too close to rank with confidence.", "Occupations of the d shells' natural orbitals, out of 1 for each spin, with U = 1 eV on Cr: Cr, majority 0.96, 0.41 × 2, 0.33 × 2 and minority 0.36 × 2, 0.28 × 2, 0.21.", "The electrons with a U may settle in several states, and this is the lowest that a search found in this cell.", "The band gap is indirect, from the zone-boundary point k = (0.5, 0, 0.5) to Γ. Both edges of the gap belong to the majority spin. The least direct gap within one spin lies at the zone-boundary point k = (0.5, 0, 0.5). Here k is in the reciprocal axes of the conventional cell."]}, "run_times": {"relaxation_and_ground_state": ["r²SCAN+U single point, 13 runs: from 4 s (8 atoms, 54 k-points, spin-polarised, light settings) to 28 s (16 atoms, 56 k-points, spin-polarised, light settings) on 4 vCPUs, summing to 2.5 min.", "r²SCAN+U single point, 3 runs (spin-polarised): from 9 s (16 atoms, 64 k-points, light settings) to 30 s (16 atoms, 216 k-points) on 16 vCPUs (Intel Xeon), summing to 61 s.", "r²SCAN+U search for the lowest filling of the orbitals, 2 runs (8 atoms, 3×3×3 k-mesh, spin-polarised, light settings): 7 to 41 s each on 4 vCPUs (Intel Xeon).", "r²SCAN+U relaxation (8 atoms, 128 k-points, spin-polarised, 7 steps): 12 s on 4 vCPUs (AMD EPYC).", "r²SCAN+U single point with band energies (8 atoms, 432 k-points, bands at 116 k-points, spin-polarised): 15 s on 16 vCPUs (Intel Xeon).", "r²SCAN+U single point with band energies (8 atoms, 432 k-points, bands at 9 k-points, spin-polarised): 10 s on 4 vCPUs (AMD EPYC).", "Together these used 35 vCPU-minutes."]}}